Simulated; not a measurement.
{"formula": "GaVO4", "space_group": "Cmcm", "property": "refractive index and optical absorption", "method": {"name": "r²SCAN by independent particles, moved to HSE06's gap, without excitons, local fields, phonons or spin–orbit coupling", "program": "dft", "known_error": "In our tests on 54 crystals with direct gaps over 1.2 eV, it missed the refractive index measured below the gap by 3% on average, while Abbe numbers were about a quarter too high, and absorption near the edge was often only half the measured."}, "notes": ["The onsets share the error of HSE06's gap. In our tests on 35 oxides of early transition metals to which it gave over 4 eV, HSE06's gap was always wider than the measured one, mostly an edge of absorption, by 1.0 eV on average.", "The remaining notes are on the crystal's structure and ground state.", "In our tests on thirteen oxides of pentavalent V, the gap in r²SCAN was from 13% narrower than the measured one to 30% wider, and more often wider."], "structure": {"cell": {"a": 5.577, "b": 8.191, "c": 6.017}, "sites": [["Ga", "4a", 0, 0, 0], ["V", "4c", 0, 0.358, 0.25], ["O", "8f", 0, 0.238, 0.0297], ["O", "8g", 0.2337, 0.9794, 0.25]], "relaxed_in": "r²SCAN", "starting_structure": "a calculated one from the Alexandria database"}, "values": {"refractive_index_at_long_wavelengths": 2.07, "electronic_permittivity": 4.29, "refractive_index_at_589_nm": 2.13, "refractive_index_at_589_nm_by_polarisation": {"along a": 2.08, "along b": 2.14, "along c": 2.16}, "birefringence_at_long_wavelengths": 0.088, "birefringence_at_589_nm": 0.087, "abbe_number": 27, "onset_of_direct_absorption_at_1_per_μm_eV": 4.86, "onset_above_band_gap_eV": 0.1, "onset_of_direct_absorption_at_10_per_μm_eV": 5.15, "direct_absorption_at_589_nm_per_μm": 0, "efficiency_of_an_ideal_solar_cell_0.5_μm_thick_by_direct_absorption_percent": 0.0}, "ground_state": {"method": "r²SCAN", "program": "dft", "energy_above_hull_meV_per_atom": 0, "magnetic_order": "none"}, "notes_on_the_results": {"notes": ["Every transition is moved up by 1.24 eV, which makes the least direct gap 4.85 eV, as in HSE06. The band gap in HSE06 is 4.76 eV, and without phonons nothing is absorbed between the two.", "The transition across r²SCAN's least direct gap, at Γ, is weak: its Kane energy 2|p|²/m is 0.64 eV, as a mean over polarisations (1.9 along a, 0.00 along b and 0.00 along c). The first transition at that point whose mean Kane energy is 1 eV or more lies 1.91 eV higher.", "Some polarisation reaches 1 per μm at 4.85 eV, and at 5.12 eV all of them do, a spread of 0.28 eV. By axis, it is first reached at 4.85 eV along a, 5.12 eV along b and 5.03 eV along c.", "Up to 12 eV, the mean ε₂, smoothed, has peaks of 6.4 at 5.7 eV, 5.1 at 6.6 eV, 7.0 at 7.6 eV and 6.1 at 8.8 eV."]}, "run_times": {"this_property": ["HSE06 single point with band energies (12 atoms, 45 k-points, bands at 3 k-points): 39 s on 16 vCPUs (Intel Xeon).", "r²SCAN single point with independent-particle optics, 2 runs (12 atoms, 128 k-points): 9 s (1 k-point for the optics, 30 empty bands) and 1.9 min (43 empty bands) on 4 vCPUs.", "Together these used 19 vCPU-minutes."]}}